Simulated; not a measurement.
{"formula": "Mn2Si", "space_group": "I4/mmm", "property": "altermagnetism and spin splitting", "method": {"name": "r²SCAN", "program": "dft", "known_error": "Its classing of a given order agreed with a second analysis for all 137 antiferromagnets in our tests, so it is as sure as the calculated order and structure."}, "notes": ["The remaining notes are on the crystal's structure and ground state.", "r²SCAN can give a metal moments that are too large, or that the real one lacks, and can choose the wrong order."], "caution": "The crystal's structure or ground state is in some doubt; see the notes after the results.", "values": {"is_altermagnet": false, "largest_spin_moment_within_a_sphere_μB": 2.7}, "structure": {"cell": {"a": 2.642, "c": 10.293}, "sites": [["Mn", "4e", 0, 0, 0.3421], ["Si", "2a", 0, 0, 0]], "relaxed_in": "r²SCAN", "starting_structure": "a calculated one from the Alexandria database"}, "ground_state": {"method": "r²SCAN", "program": "dft", "energy_above_hull_meV_per_atom": 141, "magnetic_order": "antiferromagnetic"}, "notes_on_the_results": {"notes": ["In the calculated order, spins are parallel out to 2.64 Å, and opposed in all of the Mn–Mn pairs at 2.66 Å and in all at 3.25 Å. The real crystal's pattern can be another.", "It isn't an altermagnet, since an inversion takes one spin's atoms to the other's, which makes the two spins' bands the same at every k-point. None of the orders that were searched is one.", "The remaining notes are on the crystal's structure and ground state.", "The crystal's relaxation moved far from the starting structure.", "Another structure of this formula, one built by analogy with a form of Ni₂Si, in space group Pnma, lies 63 meV per atom below the crystal."]}}